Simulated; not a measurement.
{"formula": "Tl3BiSc2S6", "space_group": "C2/m", "property": "electric field gradients and quadrupole couplings", "method": {"name": "r²SCAN", "program": "dft", "known_error": "In our tests on 74 crystals, 83 quadrupole couplings of various elements lay typically 10% from the measured ones, and within 25% four times in five, though small ones can be far off."}, "notes": ["The gradients are for atoms at rest. Vzz is the tensor's principal value of largest size. A coupling is the size of eQVzz/h, for the isotope's tabulated quadrupole moment Q (Stone, IAEA, INDC(NDS)-0833, 2021, and for Bi arXiv:2503.19488). A site's number counts its element's sites in the structure's order. The gradients are calculated with harder PAW data than usual, which can change the gradients at elements other than Bi by about a tenth.", "Spin–orbit coupling is left out, which can move the gradients at and beside Tl and Bi. In our tests it moved some heavy elements' by next to nothing, and Bi's in Bi₂Se₃ by over half.", "The remaining notes are on the crystal's structure and ground state.", "Without spin–orbit coupling, the gap in r²SCAN of a compound of Pb, Bi or Po can be far wider than the real one, as it is in PbTe and Bi₂Te₃.", "With spin–orbit coupling a gap in r²SCAN is usually too narrow, so it needn't be nearer the real one than the gap without."], "values": {"sites": {"Tl1": {"Vzz_1e21_V_per_m2": -10.5, "asymmetry": 0.31}, "Tl2": {"Vzz_1e21_V_per_m2": -8.36, "asymmetry": 0.44}, "Bi": {"Vzz_1e21_V_per_m2": -5.38, "asymmetry": 0.35, "Vzz_axis": "at 47° to its shortest bond (to S)", "isotope": "209Bi", "quadrupole_coupling_size_MHz": 54.9, "highest_NQR_line_MHz": 9.05}, "Sc": {"Vzz_1e21_V_per_m2": 0.48, "asymmetry": 0.37, "isotope": "45Sc", "quadrupole_coupling_size_MHz": 2.56, "highest_NQR_line_MHz": 0.541}, "S1": {"Vzz_1e21_V_per_m2": 5.33, "asymmetry": 0.14, "isotope": "33S", "quadrupole_coupling_size_MHz": 8.95, "highest_NQR_line_MHz": 4.49}, "S2": {"Vzz_1e21_V_per_m2": 5.2, "asymmetry": 0.23, "isotope": "33S", "quadrupole_coupling_size_MHz": 8.72, "highest_NQR_line_MHz": 4.4}}}, "structure": {"cell": {"a": 6.778, "b": 11.721, "c": 7.775, "beta": 106.82}, "sites": [["Tl", "2a", 0, 0, 0], ["Tl", "4g", 0, 0.3376, 0], ["Bi", "2d", 0, 0.5, 0.5], ["Sc", "4h", 0, 0.1667, 0.5], ["S", "4i", 0.2092, 0, 0.6915], ["S", "8j", 0.2423, 0.3226, 0.6954]], "relaxed_in": "r²SCAN", "starting_structure": "a calculated one from the Alexandria database"}, "ground_state": {"method": "r²SCAN", "program": "dft", "energy_above_hull_meV_per_atom": 6, "magnetic_order": "none"}, "notes_on_the_results": {"notes": ["By Löwdin's projections, Bi's p orbital along the axis of Vzz holds 0.72 electrons, and the two across it 0.71 each on average. These counts move charge from anions to cations, so they compare only between sites with like neighbours, and to about 0.03 electron. In our tests an imbalance of under 0.2 electron followed the gradient poorly."]}, "run_times": {"this_property": ["r²SCAN single point with electric field gradients (12 atoms, 180 k-points, 800 eV cutoff): 9 s on 16 vCPUs (AMD EPYC).", "r²SCAN single point (12 atoms, 180 k-points): 6 s on 16 vCPUs (AMD EPYC).", "Together these used 4.0 vCPU-minutes."]}}